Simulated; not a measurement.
{"formula": "Ca2YbNbO6", "space_group": "Pc", "property": "relaxed structure and formation energy", "method": {"name": "r²SCAN", "program": "our DFT code", "known_error": "On oxides and halides in our tests, it missed measured formation enthalpies by 0.07 eV per atom and volumes by 1% on average. Its competing phases and elements may have used any of our builds. Put on one zero, their energies agreed within 0.13 meV per atom in nine of ten, but about one magnetic run in fifty ended in another state."}, "notes": ["The values with spin–orbit coupling rest on a further run, with no atom moved and the spins started along c. All the others leave it out. In our tests on six compounds, our DFT code and VASP differed by 0.01 eV per atom on average in the coupling's effect on the formation energy.", "The hull is built from a list of measured and predicted phases of these elements, in the same method. Most of those were relaxed by a learned potential and then loosely by DFT, which in a few left the potential's cell as it was.", "In our tests the cohesive energies of 22 transition metals missed by 0.4 eV per atom on average, and a compound carries its elements' errors in proportion.", "A label such as Ca1 counts that element's sites, in the structure's order.", "The formation energy is relative to fcc Ca, fcc Yb, bcc Nb and O₂ molecules.", "Our list of phases has no other structure of this formula, so none was compared.", "r²SCAN binds trivalent Yb too weakly, by about 0.6 eV for each Yb atom beyond its usual error, and divalent YbCl₂ by 0.4, in our tests against measurement. It also puts Yb's filled 4f levels too high, which narrows the gap of a compound of divalent Yb or closes it.", "Beside the open 4f shell of trivalent Ce, Eu or Yb, the gap in r²SCAN usually opens at the 4f levels, and was 4 to 8 times too narrow in our tests on five oxides.", "With spin–orbit coupling a gap in r²SCAN is usually too narrow, so it needn't be nearer the real one than the gap without.", "r²SCAN can choose the wrong magnetic order, or give one to a crystal that really has none."], "caution": "Some of these results are doubtful; see the notes after them.", "structure": {"cell": {"a": 5.531, "b": 5.8, "c": 9.739, "beta": 123.97}, "sites": [["Ca", "2a", 0, 0.2003, 0], ["Ca", "2a", 0.2343, 0.256, 0.7483], ["Yb", "2a", 0.4549, 0.2993, 0.4786], ["Nb", "2a", 0.7411, 0.2375, 0.2555], ["O", "2a", 0.0197, 0.5011, 0.3492], ["O", "2a", 0.1002, 0.0557, 0.3265], ["O", "2a", 0.3973, 0.394, 0.2234], ["O", "2a", 0.5294, 0.0683, 0.6828], ["O", "2a", 0.6288, 0.3283, 0.033], ["O", "2a", 0.8326, 0.1736, 0.4882]], "relaxed_in": "r²SCAN", "before_relaxation": {"source": "a guess, made by putting other elements into another crystal's structure, and relaxing or resizing it with learned potentials", "space_group": "Pc", "cell": {"a": 5.554, "b": 5.826, "c": 9.8, "beta": 124.04}, "sites": [["Ca", "2a", 0, 0.2002, 0], ["Ca", "2a", 0.2352, 0.2584, 0.7498], ["Yb", "2a", 0.4571, 0.2972, 0.4794], ["Nb", "2a", 0.7432, 0.2354, 0.2575], ["O", "2a", 0.0262, 0.499, 0.3535], ["O", "2a", 0.1053, 0.0511, 0.3321], ["O", "2a", 0.3963, 0.3886, 0.227], ["O", "2a", 0.5363, 0.0751, 0.6869], ["O", "2a", 0.6284, 0.3299, 0.0344], ["O", "2a", 0.8341, 0.1724, 0.4914]]}}, "values": {"formation_energy_eV_per_atom": -3.264, "energy_above_hull_meV_per_atom": 36, "cohesive_energy_eV_per_atom": 6.23, "band_gap_eV": 0.96, "gap_is_direct": false, "least_direct_gap_eV": 0.99, "density_g_per_cm3": 5.67, "volume_Å3_per_atom": 12.96, "magnetic_order": "ferromagnetic", "kind_of_order_is_decided_in_this_method": false, "net_moment_μB_per_formula_unit": 1.0, "formation_energy_with_spin_orbit_eV_per_atom": -3.276, "band_gap_with_spin_orbit_eV": 0.75, "dimensions_of_bonding": 3, "is_polar": true, "nearest_neighbours_Å": {"Nb–O": 1.96, "Yb–O": 2.17, "Ca–O": 2.24}, "neighbours": {"Ca1": "8 O at 2.31 to 3.03 Å [1 more O at 3.39 Å]", "Ca2": "6 O at 2.24 to 2.42 Å [CaO₆ octahedron, angles 76 to 105°]", "Yb": "6 O at 2.17 to 2.39 Å [1 more O at 3.13 Å]", "Nb": "6 O at 1.96 to 2.06 Å [NbO₆ octahedron, angles 83 to 99°]", "O1, O3, O5 and O6": "1 Nb at 1.96 to 2.06 Å, 2 Ca at 2.29 to 2.42 Å and 1 Yb at 2.17 to 2.39 Å", "O2": "1 Nb at 2.00 Å, 1 Yb at 2.19 Å and 3 Ca (1 at 2.24, 1 at 2.53 and 1 at 3.03 Å)", "O4": "1 Nb at 2.02 Å, 1 Yb at 2.24 Å and 3 Ca (1 at 2.33, 1 at 2.81 and 1 at 2.89 Å)"}, "shortest_distances_of_other_pairs_Å": {"Ca–Yb": 3.18, "Ca–Nb": 3.22, "Yb–Nb": 3.29, "Ca–Ca": 3.32}, "lowest_mixture_of_other_formulas": [{"formula": "Ca4Nb2O9", "space_group": "P2_1/c", "share_of_atoms": 0.75, "formation_energy_eV_per_atom": -3.243, "structure_is_from": "the Materials Project"}, {"formula": "Yb2O3", "space_group": "Ia-3", "share_of_atoms": 0.25, "formation_energy_eV_per_atom": -3.469, "structure_is_from": "the Materials Project"}], "energy_above_that_mixture_meV_per_atom": 36}, "notes_on_the_results": {"notes": ["DFT reaches this structure both by itself and after a learned potential has taken the relaxation's first steps. No distortion of lower symmetry was looked for, except any that an order of spins or orbitals brings, so the crystal may be unstable against one.", "The lowest orders that were compared lie within 1 meV per magnetic atom of each other, so in this method the crystal would order only below about 10 K, if at all, unless other pairs of spins couple more strongly.", "Through its 8 O, Ca1 shares faces with 1 Ca and 1 Nb, edges with 2 Ca, 2 Yb and 2 Nb, and corners with 5 Ca, 4 Yb and 1 Nb. Through its 6 O, Ca2 shares faces with 1 Ca and 1 Yb, edges with 2 Ca, and corners with 1 Ca (Ca–O–Ca 108°), 3 Yb and 6 Nb. Through its 6 O, Yb shares a face with 1 Ca, edges with 2 Ca and 2 Nb, and corners with 7 Ca and 2 Nb. Through its 6 O, Nb shares a face with 1 Ca, edges with 2 Ca and 2 Yb, and corners with 7 Ca and 2 Yb.", "The relaxed crystal is itself among the listed phases, one built by analogy with a form of Ca₂NdNbO₆.", "The magnetic order is undecided, since the lowest states are too close to rank with confidence.", "The band gap is indirect, from the zone-boundary point k = (0.5, 0, 0) to the zone-boundary point k = (0, 0.5, 0). Both edges of the gap belong to the minority spin. The least direct gap within one spin lies at the zone-boundary point k = (0.5, 0, 0). Here k is in the reciprocal axes of the conventional cell."]}, "run_times": {"relaxation_and_ground_state": ["The learned potential PET-MAD, first guess at the structure, which DFT may not use (20 atoms): 10 s on 4 vCPUs (AMD EPYC).", "Our DFT code, r²SCAN single point, 3 runs (20 atoms): from 49 s (72 k-points, light settings) to 94 s (36 k-points, spin-polarised) on 4 vCPUs (Intel Xeon), summing to 3.8 min.", "Our DFT code, r²SCAN single point, 20 runs (spin-polarised): from 8 s (20 atoms, 72 k-points, light settings) to 2.1 min (40 atoms, 36 k-points, light settings) on 16 vCPUs, summing to 18 min.", "Our DFT code, r²SCAN relaxation, 3 runs (20 atoms, spin-polarised): from 23 s (24 k-points, 5 steps) to 47 s (72 k-points, 7 steps) on 16 vCPUs (Intel Xeon), summing to 1.7 min.", "Our DFT code, r²SCAN single point with band energies, 4 runs (20 atoms, spin-polarised): from 21 s (150 k-points, bands at 9 k-points) to 1.8 min (150 k-points, bands at 165 k-points) on 16 vCPUs, summing to 3.1 min.", "Our DFT code, r²SCAN+SOC single point with band energies, 2 runs (20 atoms, 54 k-points): 96 s (bands at 18 k-points) and 2.4 min (with a search for the band edges over many further k-points) on 16 vCPUs (Intel Xeon).", "Together these used 7.4 vCPU-hours."]}}